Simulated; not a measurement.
{"formula": "NdPdSn", "space_group": "Pnma", "property": "surface energy and work function", "of": {"face": "(0 0 1)", "termination": "Nd, with PdSn at 0.94 Å beneath it as cut"}, "method": {"name": "r²SCAN on a slab", "program": "our DFT code", "known_error": "In our r²SCAN tests, work functions were 0.2 eV too low on average and up to 0.7 (37 faces of 16 crystals), and five elements' mean surface energies within 21% of measurement; compounds' are untested."}, "notes": ["The surface stress is rough: in our test on one face of a metal, it went from 0.8 to 1.9 N/m with the mesh and the thickness.", "The cut breaks 17.0 Nd–Pd (3.22 to 3.42 Å), 17.0 Nd–Sn (3.26 to 3.35 Å), 5.7 Nd–Nd (3.83 Å) and 5.7 Pd–Sn (2.75 Å) bonds per nm², for the two new faces together.", "The slab is bare and stoichiometric. A learned potential (PET-OMat) chose its cut and starting positions, from which r²SCAN relaxed it. A reconstruction may have been missed, and no other thickness was tried.", "The values leave out spin–orbit coupling.", "The remaining notes are on the crystal's structure and ground state.", "Nd is calculated as trivalent, with its 4f electrons held in the core, so their moment and levels are left out. Its PAW file is pslibrary's, regenerated with an added f projector that was set by agreement with VASP.", "The ground state's values with spin–orbit coupling are our DFT code's without it, plus the changes that VASP finds in r²SCAN, since our DFT code can't add it with our PAW files that hold 4f electrons in the core."], "structure": {"cell": {"a": 7.511, "b": 4.703, "c": 7.987}, "sites": [["Nd", "4c", 0.0119, 0.25, 0.2034], ["Pd", "4c", 0.3015, 0.25, 0.9163], ["Sn", "4c", 0.19, 0.25, 0.588]], "relaxed_in": "r²SCAN", "starting_structure": "a calculated one from the Materials Project", "slab": {"atoms": 24, "thickness_A": 16.0, "surface_cell": {"a": 4.7, "b": 7.51, "gamma": 90.0}}}, "values": {"surface_energy_J_per_m2": 1.36, "work_function_eV": 3.11, "tensile_surface_stress_averaged_over_directions_N_per_m": 1.5, "outer_atoms_move_out_from_slab_middle_A": {"Nd": -0.33}}, "ground_state": {"method": "r²SCAN", "program": "our DFT code", "energy_above_hull_meV_per_atom": 0, "magnetic_order_without_4f_moments": "none"}, "notes_on_the_results": {"notes": ["Another cut of this face gives 1.29 J/m²."]}, "run_times": {"this_property": ["The learned potential PET-OMat, first guess at the structure, which DFT may not use (12 atoms): 8 s on 4 vCPUs (Intel Xeon).", "The learned potential PET-OMat, screening and relaxations of candidate slabs, 3 runs (at most 112 atoms): from 44 s (1 face) to 2.5 min (13 faces) on 16 vCPUs, summing to 4.0 min.", "Our DFT code, r²SCAN relaxation in a fixed cell, 4 runs (24 atoms, cell with vacuum): from 32 s (40 k-points, 6 steps) to 70 s (32 k-points, 6 steps) on 16 vCPUs, summing to 3.4 min.", "Our DFT code, r²SCAN single point, 7 runs: from 20 s (24 atoms, 84 k-points, cell with vacuum) to 1.8 min (24 atoms, 96 k-points, cell with vacuum) on 16 vCPUs, summing to 4.8 min.", "Together these used 3.3 vCPU-hours.", "These runs were for 4 cuts of its faces together."]}}